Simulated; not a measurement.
{"formula": "La2MgMnO6", "space_group": "R-3", "property": "phonon spectrum", "method": {"name": "harmonic phonons by finite displacements in r²SCAN+U", "program": "The DFT code for the forces and phonopy 4.13 for the interpolation, with our own scripts for the force constants and sums", "known_error": "In our tests of r²SCAN on magnetic insulators, mostly with a U, the highest optical frequency at Γ, without any longitudinal shift, was typically 1% from the measured one and at worst 35% (17 crystals), and the entropy, which lacks the spins' part, up to 22% too low (4)."}, "notes": ["The force constants are from frozen waves at 8 distinct wavevectors, on a superlattice that is at least 10 Å across.", "Its magnetic state has less symmetry than its space group, as has any distortion that comes with it, which can split modes, and where it makes two kinds of one named point, the softer is listed.", "The LO–TO splitting is from Born charges and ε∞ found by perturbation theory with PBEsol+U, on the crystal as relaxed in PBEsol+U, with a U of 3.9 eV on Mn, so the longitudinal modes and the highest frequency are less sure than the rest.", "The sums over the modes are given whether or not the crystal survives to each temperature, and leave out anharmonicity, thermal expansion and the spins' part.", "An instability between the calculated wavevectors could be missed, as could a weak one to a uniform strain.", "The Debye temperature is that of a Debye spectrum with the same mean frequency, and can lie far from the usual one, which rests on the sound waves.", "The dispersion's lines are in the reciprocal axes of the conventional cell, and run from Γ up to the wave that doubles the primitive cell. A point with * is interpolated, which is least sure for the lowest branches, and can make a real mode imaginary. At ζ = 0 the longitudinal modes have their shift for that direction. The moments make some equivalent directions unlike. Each line is only one of those, and its indices don't say which.", "Wavevectors q are in the reciprocal axes of the conventional cell.", "The remaining notes are on the crystal's structure and ground state.", "In our tests on oxides, the gap in r²SCAN with a U missed measured ones by 0.5 eV on average, and was about as often too wide as too narrow.", "r²SCAN+U can choose the wrong magnetic order, or give one to a crystal that really has none."], "structure": {"cell": {"a": 5.517, "c": 13.282}, "sites": [["La", "6c", 0, 0, 0.2505], ["Mg", "3a", 0, 0, 0], ["Mn", "3b", 0, 0, 0.5], ["O", "18f", 0.0138, 0.4483, 0.2479]], "relaxed_in": "r²SCAN+U (U = 1.7 eV on Mn)", "starting_structure": "a calculated one from the Materials Project"}, "values": {"has_imaginary_modes": false, "highest_frequency_cm-1": 723, "optical_frequencies_at_gamma_cm-1": [46, 46, 120, 129, 164, 164, 172, 172, 258, 275, 275, 358, 377, 377, 393, 397, 423, 434, 434, 443, 443, 545, 546, 579, 603, 604, 720], "frequencies_at_zone_boundary_cm-1": {"q = (0, 1/2, 1)": [62, 83, 102, 112, 123, 128, 186, 193, 193, 235, 256, 279, 309, 320, 330, 342, 354, 369, 386, 391, 444, 461, 501, 512, 550, 579, 597, 615, 651, 697], "q = (1/2, 0, 1/2)": [86, 91, 104, 108, 114, 123, 153, 159, 182, 194, 266, 269, 272, 329, 341, 356, 369, 371, 384, 411, 421, 433, 510, 525, 533, 544, 586, 598, 709, 718], "q = (0, 0, 3/2)": [109, 110, 110, 111, 116, 129, 191, 191, 198, 198, 261, 295, 332, 332, 339, 347, 357, 357, 418, 418, 437, 438, 468, 480, 533, 534, 598, 598, 706, 709]}, "dispersion_cm-1": {"(ζ, 0, 0)": {"ζ = 0": [0, 0, 0, 46, 46, 120, 129, 164, 164, 171, 226, 258, 275, 280, 358, 377, 393, 397, 410, 423, 434, 443, 443, 505, 545, 546, 579, 604, 686, 720], "ζ = 3/4*": [86, 96, 106, 112, 130, 133, 175, 185, 196, 196, 238, 282, 299, 321, 347, 355, 367, 373, 396, 421, 422, 432, 493, 504, 536, 553, 584, 611, 690, 711], "ζ = 3/2": [62, 83, 102, 112, 123, 128, 186, 193, 193, 235, 256, 279, 309, 320, 330, 342, 354, 369, 386, 391, 444, 461, 501, 512, 550, 579, 597, 615, 651, 697]}, "(ζ, ζ, 0)": {"ζ = 0": [0, 0, 0, 46, 46, 120, 129, 164, 164, 171, 226, 258, 275, 280, 358, 377, 393, 397, 411, 423, 434, 443, 443, 509, 545, 546, 579, 603, 687, 720], "ζ = 1/3*": [74, 90, 95, 108, 124, 134, 172, 182, 195, 226, 247, 273, 285, 318, 328, 355, 367, 375, 394, 406, 430, 435, 512, 517, 537, 572, 585, 602, 687, 706], "ζ = 1/2": [62, 83, 102, 112, 123, 128, 186, 193, 193, 235, 256, 279, 309, 320, 330, 342, 354, 369, 386, 391, 444, 461, 501, 512, 550, 579, 597, 615, 651, 697]}, "(0, 0, ζ)": {"ζ = 0": [0, 0, 0, 46, 46, 120, 164, 164, 171, 172, 226, 258, 275, 276, 377, 377, 391, 397, 412, 433, 434, 443, 443, 455, 545, 546, 603, 603, 676, 720], "ζ = 3/4*": [69, 72, 105, 106, 113, 116, 167, 167, 187, 187, 227, 274, 298, 299, 360, 373, 374, 381, 419, 419, 444, 445, 446, 468, 540, 540, 601, 602, 686, 720], "ζ = 3/2": [109, 110, 110, 111, 116, 129, 191, 191, 198, 198, 261, 295, 332, 332, 339, 347, 357, 357, 418, 418, 437, 438, 468, 480, 533, 534, 598, 598, 706, 709]}}, "density_of_states": {"bin_width_cm-1": 40, "percent_of_modes": [0, 3, 12, 6, 9, 4, 5, 6, 7, 11, 8, 3, 6, 5, 6, 2, 1, 5, 1]}, "mean_frequency_cm-1": 343, "mean_frequency_by_element_cm-1": {"La": 128, "Mg": 367, "Mn": 357, "O": 408}, "debye_temperature_of_the_mean_frequency_K": 658, "widest_gap_cm-1": 35, "branch_groups": [{"branches": 24, "range_cm-1": [0, 526], "kinetic_energy_percent": {"O": 53, "La": 25, "Mg": 12, "Mn": 10}}, {"branches": 4, "range_cm-1": [533, 616], "kinetic_energy_percent": {"O": 89}}, {"branches": 2, "range_cm-1": [651, 723], "kinetic_energy_percent": {"O": 91}}], "zero_point_energy_meV_per_atom": 63.8, "vibrational_free_energy_meV_per_atom": {"50 K": 64, "100 K": 62, "200 K": 52, "298 K": 35, "600 K": -53, "1000 K": -227}, "vibrational_entropy_J_per_K_mol_atoms": {"50 K": 1.4, "100 K": 5.1, "200 K": 13.2, "298 K": 20.2, "600 K": 35.3, "1000 K": 47.5}, "isochoric_heat_capacity_J_per_K_mol_atoms": {"50 K": 3.2, "100 K": 8.0, "200 K": 15.5, "298 K": 19.4, "600 K": 23.3, "1000 K": 24.3}, "isochoric_specific_heat_at_298_K_J_per_g_K": 0.428, "mean_on_site_force_constant_N_per_m": {"La": 175, "Mg": 204, "Mn": 488, "O": 185}, "rms_displacement_along_one_axis_at_298_K_Å": {"La": 0.075, "Mg": 0.067, "Mn": 0.056, "O": 0.092}, "rms_displacement_along_one_axis_at_0_K_Å": {"La": 0.034, "Mg": 0.046, "Mn": 0.033, "O": 0.058}, "rms_displacement_by_axis_at_298_K_Å": {"La": {"c": 0.076, "perpendicular to c": 0.074}, "Mg": {"c": 0.067, "perpendicular to c": 0.068}, "Mn": {"c": 0.056, "perpendicular to c": 0.056}, "O": {"c": 0.1, "perpendicular to c": 0.088}}}, "ground_state": {"method": "r²SCAN+U", "program": "dft", "energy_above_hull_meV_per_atom": 0, "magnetic_order": "antiferromagnetic"}, "notes_on_the_results": {"notes": ["The optical frequencies at Γ are without the shift of the longitudinal modes, which takes none above the highest.", "The zone's boundary is listed only where a wave doubles the cell. The softest mode there has 70% of its kinetic energy on La and 30% on O. O moves furthest.", "The forces are those of its calculated antiferromagnetic order at 0 K."]}, "run_times": {"this_property": ["r²SCAN+U single point, 151 runs (spin-polarised): from 15 s (20 atoms, 96 k-points) to 2.4 min (40 atoms, 48 k-points) on 16 vCPUs, summing to 88 min.", "PBEsol+U single point (20 atoms, 36 k-points, spin-polarised): 16 s on 4 vCPUs (AMD EPYC).", "PBEsol+U single point (20 atoms, 180 k-points, spin-polarised): 18 s on 16 vCPUs (AMD EPYC).", "PBEsol+U relaxation (20 atoms, 36 k-points, spin-polarised, 8 steps): 20 s on 16 vCPUs (AMD EPYC).", "PBEsol+U single point with band energies, 2 runs (20 atoms, 180 k-points, spin-polarised): 22 s (bands at 53 k-points) and 35 s (bands at 154 k-points) on 16 vCPUs (AMD EPYC).", "PBEsol+U DFPT permittivity and Born charges with their ground state (20 atoms, 64 k-points, 64-point k-mesh for the field's response in a reduced basis, spin-polarised): 3.8 min on 16 vCPUs (AMD EPYC).", "phonopy, phonon spectrum and thermal properties from given force constants (10 atoms): 5 s on 4 vCPUs (AMD EPYC).", "phonopy, phonon density of states from given force constants (10 atoms): 3 s on 4 vCPUs (AMD EPYC).", "phonopy, phonon dispersion from given force constants (10 atoms): 2 s on 4 vCPUs (AMD EPYC).", "Together these used 25 vCPU-hours."]}}